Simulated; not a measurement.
{"formula": "Cr2FeNi", "space_group": "Pmmm", "property": "Bader charges", "method": {"name": "r²SCAN, with Bader's analysis of the density", "program": "our DFT code", "known_error": "In our tests on over 100 crystals, our DFT code's and VASP's mean charges of an element differed by 0.01 e in the median, and by about 0.3 e at most, in perchlorates, where our DFT code's match a calculation with all the electrons."}, "notes": ["Sites are numbered by element in the order of the structure's list, and are given only where an element's atoms differ by 0.05 e or more.", "A Bader charge is not an oxidation state: in a salt it's usually smaller, and in an alloy it also counts how the atoms share the space.", "Our own script averages the atoms' charges, and gives any maximum of the density on a bond between two like atoms of a non-metal or metalloid to those atoms.", "Electrons between the atoms, as in an electride, count as an atom's unless the density has a maximum there.", "The remaining notes are on the crystal's structure and ground state.", "r²SCAN puts the magnetic metals Cr, Fe and Co too low in energy beside many of their compounds, so one that has been made can seem unstable, most of all where that element is among its competing phases.", "r²SCAN can give a metal moments that are too large, or that the real one lacks, and can choose the wrong order.", "r²SCAN's large moments on Cr made several metals' volumes over 5% too large in our tests."], "values": {"mean_charges_e": {"Cr": 0.39, "Fe": -0.03, "Ni": -0.74}, "charges_of_unlike_sites_e": {"Cr1": 0.35, "Cr2": 0.43}, "mean_basin_volumes_Å3": {"Cr": 11.6, "Fe": 12.6, "Ni": 13.8}}, "structure": {"cell": {"a": 3.367, "b": 3.738, "c": 3.943}, "sites": [["Cr", "1a", 0, 0, 0], ["Cr", "1f", 0.5, 0.5, 0], ["Fe", "1d", 0.5, 0, 0.5], ["Ni", "1g", 0, 0.5, 0.5]], "relaxed_in": "r²SCAN", "starting_structure": "a calculated one from the Alexandria database"}, "ground_state": {"method": "r²SCAN", "program": "our DFT code", "energy_above_hull_meV_per_atom": 178, "magnetic_order": "ferrimagnetic"}, "notes_on_the_results": {"notes": ["The remaining notes are on the crystal's structure and ground state.", "The crystal's relaxation began in space group P4/mmm with 4 atoms in the primitive cell, and didn't keep that symmetry."]}, "run_times": {"this_property": ["Our DFT code, r²SCAN single point with Bader charges (4 atoms, 4,032 k-points, spin-polarised): 34 s on 16 vCPUs (Intel Xeon)."]}}